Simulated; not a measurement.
{"formula": "Ba2SrAl2P4", "space_group": "C2/m", "property": "infrared spectrum", "method": {"name": "r²SCAN+rVV10, from the harmonic vibrations at Γ and the Born charges, with the response to a field in r²SCAN", "program": "dft", "known_error": "In our tests of r²SCAN on 200 measured infrared and Raman lines of 41 crystals, half of the frequencies were within 1.6% and nine in ten within 7%, soft ones worst, but no intensity was compared with a measurement."}, "notes": ["By symmetry, the optical modes are 8Ag + 4Bg, seen in Raman spectra alone; and 4Au + 8Bu, seen in infrared spectra alone.", "Only a few kinds of bond are examined in naming a mode's motion, so it may also stretch others.", "The lines are at their harmonic, transverse frequencies. Stability away from Γ wasn't calculated. Intensities are areas, averaged over directions and for a mole of the formula as it's written. A relative one has the largest as 100, and is null where symmetry forbids the line. Brackets give the direction of the field that is absorbed. Only the main shares of the kinetic energy are given."], "caution": "Some of these results are doubtful; see the notes after them.", "values": {"infrared_active_lines": 12, "strongest_line_cm-1": 297, "its_intensity_km_per_mol": 1207, "total_intensity_km_per_mol": 5034, "highest_polar_longitudinal_frequency_cm-1": 457, "lines": [{"frequency_cm-1": 56, "symmetry": "Bg", "relative_intensity": null, "raman_active": true, "kinetic_energy": "Ba 99%"}, {"frequency_cm-1": 74, "symmetry": "Bu (⊥ b)", "relative_intensity": 2, "raman_active": false, "kinetic_energy": "Ba 36%, Sr 34%, P 16%"}, {"frequency_cm-1": 76, "symmetry": "Ag", "relative_intensity": null, "raman_active": true, "kinetic_energy": "Ba 98%"}, {"frequency_cm-1": 85, "symmetry": "Au (∥ b)", "relative_intensity": 8, "raman_active": false, "kinetic_energy": "Ba 47%, Sr 30%"}, {"frequency_cm-1": 98, "symmetry": "Ag", "relative_intensity": null, "raman_active": true, "kinetic_energy": "Ba 95%"}, {"frequency_cm-1": 119, "symmetry": "Bu (⊥ b)", "relative_intensity": 32, "raman_active": false, "kinetic_energy": "P 49%, Ba 28%, Al 18%"}, {"frequency_cm-1": 129, "symmetry": "Au (∥ b)", "relative_intensity": 4, "raman_active": false, "kinetic_energy": "P 39%, Sr 38%, Al 23%"}, {"frequency_cm-1": 130, "symmetry": "Bu (⊥ b)", "relative_intensity": 5, "raman_active": false, "kinetic_energy": "Sr 58%, Ba 28%"}, {"frequency_cm-1": 160, "symmetry": "Bu (⊥ b)", "relative_intensity": 28, "raman_active": false, "kinetic_energy": "Sr 53%, P 33%"}, {"frequency_cm-1": 165, "symmetry": "Bg", "relative_intensity": null, "raman_active": true, "kinetic_energy": "P 69%, Al 31%"}, {"frequency_cm-1": 169, "symmetry": "Ag", "relative_intensity": null, "raman_active": true, "kinetic_energy": "P 67%, Al 31%"}, {"frequency_cm-1": 198, "symmetry": "Ag", "relative_intensity": null, "raman_active": true, "kinetic_energy": "P 70%, Al 28%"}, {"frequency_cm-1": 218, "symmetry": "Bg", "relative_intensity": null, "raman_active": true, "kinetic_energy": "P 96%"}, {"frequency_cm-1": 220, "symmetry": "Au (∥ b)", "relative_intensity": 48, "raman_active": false, "kinetic_energy": "P 83%, Sr 15%"}, {"frequency_cm-1": 228, "symmetry": "Bu (⊥ b)", "relative_intensity": 36, "raman_active": false, "kinetic_energy": "P 82%, Sr 16%"}, {"frequency_cm-1": 257, "symmetry": "Ag", "relative_intensity": null, "raman_active": true, "kinetic_energy": "P 66%, Al 32%"}, {"frequency_cm-1": 284, "symmetry": "Ag", "relative_intensity": null, "raman_active": true, "kinetic_energy": "P 75%, Al 24%"}, {"frequency_cm-1": 293, "symmetry": "Bg", "relative_intensity": null, "raman_active": true, "kinetic_energy": "Al 65%, P 35%", "motion": "stretches Al–P"}, {"frequency_cm-1": 297, "symmetry": "Au (∥ b)", "relative_intensity": 100, "raman_active": false, "kinetic_energy": "Al 58%, P 42%", "motion": "stretches Al–P"}, {"frequency_cm-1": 297, "symmetry": "Bu (⊥ b)", "relative_intensity": 7, "raman_active": false, "kinetic_energy": "P 90%"}, {"frequency_cm-1": 300, "symmetry": "Ag", "relative_intensity": null, "raman_active": true, "kinetic_energy": "P 82%, Al 17%", "motion": "stretches Al–P"}, {"frequency_cm-1": 356, "symmetry": "Bu (⊥ b)", "relative_intensity": 61, "raman_active": false, "kinetic_energy": "Al 61%, P 37%", "motion": "stretches Al–P"}, {"frequency_cm-1": 419, "symmetry": "Bu (⊥ b)", "relative_intensity": 85, "raman_active": false, "kinetic_energy": "Al 64%, P 35%", "motion": "stretches Al–P"}, {"frequency_cm-1": 443, "symmetry": "Ag", "relative_intensity": null, "raman_active": true, "kinetic_energy": "Al 65%, P 35%", "motion": "stretches Al–P"}]}, "structure": {"cell": {"a": 15.961, "b": 4.06, "c": 7.732, "beta": 111.05}, "sites": [["Ba", "4i", 0.1235, 0, 0.5438], ["Sr", "2a", 0, 0, 0], ["Al", "4i", 0.3275, 0, 0.0269], ["P", "4i", 0.2125, 0, 0.1707], ["P", "4i", 0.4684, 0, 0.2558]], "relaxed_in": "r²SCAN+rVV10", "starting_structure": "a calculated one from the Alexandria database"}, "ground_state": {"method": "r²SCAN+rVV10", "program": "dft", "energy_above_hull_meV_per_atom": 30, "magnetic_order": "none"}, "notes_on_the_results": {"notes": ["The second strongest line, at 419 cm⁻¹, is 85% as strong as the strongest, so a small error could make them change places.", "The Born charges, as means over directions and each element's atoms, are 2.74 for Ba, 2.34 for Sr, 2.05 for Al and −2.98 for P. A line's dipole needn't follow from the mean Born charges, since their principal values run from 2.22 to 3.24 for Ba, from 1.37 to 3.44 for Sr, from 0.89 to 2.72 for Al and from −3.64 to −2.31 for P.", "The remaining notes are on the crystal's structure and ground state.", "At its size, the gap in r²SCAN+rVV10 is typically 20 to 40% too narrow, by our tests, and can be under half the real one."]}, "run_times": {"this_property": ["r²SCAN+rVV10 finite-difference Γ-point phonons with their ground state (9 atoms, 160 k-points): 88 s on 16 vCPUs (AMD EPYC).", "r²SCAN DFPT permittivity and Born charges with their ground state (9 atoms, 160 k-points, 640-point k-mesh for the density and further k-points of its own for the field's response): 97 s on 16 vCPUs (AMD EPYC).", "Together these used 49 vCPU-minutes."]}}